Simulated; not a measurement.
{"material": "amorphous Ni₄₄Pt₃₁B₁₈P₇", "nominal_atomic_percent": {"B": 18.0, "Ni": 44.0, "P": 7.0, "Pt": 31.0}, "how_its_cells_were_made": "The learned potential PET-MAD-S 1.6 cooled 6 melts of about 100 atoms (starting temperature 3700 to 4100 K) at 100 to 110 K/ps, with its pressure corrected to DFT's, to 45% of their starting temperature, and then to 300 K in a few ps. VASP, in r²SCAN at one k-point, without spin, then relaxed each glass's atoms and volume at 0 K. So fast a quench leaves more disorder than a real glass has, and the composition may really crystallise or unmix.", "cell": "Number 1 of 6. One cell's values scatter about the glass's.", "atoms_in_the_cell": {"B": 17, "Ni": 43, "P": 7, "Pt": 30}, "structure": {"method": "A learned potential's quench, relaxed in r²SCAN by VASP.", "cubic_cell_side_angstrom": 10.432, "positions_angstrom": {"B": [[4.46, 1.92, 9.51], [3.26, 3.12, 6.63], [6.73, 2.66, 1.31], [9.47, 7.2, 7.59], [7.88, 2.36, 7.3], [7.7, 6.99, 4.62], [9.93, 5.81, 0.17], [0.95, 3.1, 1.67], [8.82, 2.86, 4.08], [6.24, 10.17, 7.05], [4.57, 5.13, 9.31], [0.89, 10.36, 2.56], [4.54, 10.17, 1.51], [9.68, 10.11, 9.85], [0.33, 3.63, 6.22], [3.28, 9.55, 8.4], [3.44, 8.56, 4.93]], "Ni": [[9.44, 2.01, 5.85], [8.57, 0.87, 3.76], [3.51, 2.75, 4.54], [7.02, 2.69, 3.36], [0.96, 7.76, 7.78], [4.53, 8.91, 3.26], [4.04, 5.04, 6.63], [7.59, 3.57, 5.63], [10.17, 4.17, 4.45], [10.15, 9.5, 3.91], [3.83, 1.15, 7.7], [1.47, 3.94, 7.79], [5.86, 7.14, 5.69], [3.67, 3.49, 8.6], [8.09, 5.18, 3.77], [8.1, 6.0, 6.26], [3.26, 5.16, 0.44], [8.83, 7.6, 3.09], [9.99, 9.2, 1.35], [5.68, 1.08, 0.46], [7.7, 9.86, 9.65], [2.08, 4.41, 5.38], [6.15, 0.38, 2.76], [7.93, 3.54, 10.35], [5.4, 4.44, 4.23], [9.81, 9.72, 7.68], [6.72, 4.56, 1.83], [1.07, 7.81, 2.85], [5.21, 2.79, 6.3], [5.3, 9.43, 8.58], [3.58, 0.23, 10.05], [1.47, 7.94, 5.29], [9.35, 8.03, 5.67], [8.21, 6.02, 8.78], [3.54, 7.11, 1.91], [9.44, 8.02, 9.55], [5.54, 6.18, 0.38], [3.71, 1.02, 2.72], [9.13, 3.32, 2.16], [4.85, 3.0, 2.26], [7.1, 1.09, 5.84], [5.37, 3.54, 10.37], [0.18, 5.83, 8.82]], "P": [[5.32, 1.73, 4.3], [9.07, 10.26, 5.7], [1.26, 6.07, 4.14], [4.57, 5.21, 2.23], [6.12, 5.07, 6.16], [7.14, 7.71, 9.68], [8.03, 9.54, 2.35]], "Pt": [[1.8, 9.98, 6.96], [8.19, 1.11, 1.11], [5.6, 6.64, 8.28], [0.1, 3.76, 10.31], [10.35, 5.56, 2.27], [4.79, 10.22, 5.54], [9.28, 3.93, 7.67], [0.23, 5.91, 6.26], [2.52, 9.43, 1.59], [3.63, 7.99, 6.94], [0.56, 1.89, 3.48], [3.73, 8.01, 9.97], [6.15, 6.84, 3.09], [3.59, 6.5, 4.4], [6.55, 4.04, 8.2], [1.25, 7.04, 0.41], [2.33, 4.18, 2.81], [2.2, 10.18, 4.3], [6.34, 1.35, 8.4], [7.48, 8.49, 7.4], [9.1, 1.54, 8.94], [6.08, 8.81, 1.07], [2.67, 5.97, 8.54], [1.61, 1.94, 6.03], [1.25, 9.48, 9.59], [1.45, 1.67, 8.77], [2.92, 2.55, 0.6], [0.53, 1.13, 0.85], [7.21, 9.12, 4.58], [8.12, 6.42, 0.94]]}}, "density": {"method": "The volume that VASP's r²SCAN gave after the learned potential's quench.", "known_error": "Against 31 measured amorphous metals it was 3% high on average, and its root-mean-square error in a change was 9%.", "g_per_cm3": 12.8}, "resistivity": {"method": "Calculated by the Kubo–Greenwood formula, in r²SCAN without spin, by our plane-wave PAW DFT code, at 500 eV on a shifted 3×3×3 mesh. The formula's delta function is broadened to a half-width of 0.1 eV at 1/e of its height. The conductivity is averaged over the axes. The structure is VASP's relaxed one, with no thermal motion, so the temperature enters only by the Fermi function. Spin–orbit coupling, localisation beyond the cell, and a real sample's impurities, voids and surfaces are left out.", "known_error": "It narrowly missed our bar on 93 measured amorphous metals with under 40% of Mn, Fe and Co. It was about 10% low on average, and the root-mean-square error of the logarithm was 26% (32% among films), against 53% for one constant. By a split made afterwards, the 71 that are based on transition metals give 21% against 28%, with 83% of clearly different pairs in the right order, where our bar is 85%. All ten that measure over 300 µΩ cm came out at 0.4 to 0.7 of that. Only one of the 93 held nitrogen, and none was a boride or phosphide of an early transition metal.", "at_300_k_microohm_cm": 130.0, "at_other_broadenings_microohm_cm": {"0.05 eV": 124.0, "0.2 eV": 127.0, "0.4 eV": 129.0}, "notes_on_the_results": {"cautions": ["Among the checked alloys that were calculated at 100 to 200 µΩ cm, one constant did as well as this method (22%), so a small difference from another such alloy may not be real."]}}, "density_of_states": {"method": "Our sums over the same levels, in r²SCAN without spin, by our plane-wave PAW DFT code, each broadened by exp(−x²/s²) with s = 0.15 eV, and counting both spins.", "known_error": "It wasn't checked against measurements. A measured Sommerfeld coefficient is larger than the bare one, by the electrons' coupling to vibrations and spins.", "at_the_fermi_level_per_ev_and_atom": 0.58}, "run_times": ["r²SCAN ground state and Kubo–Greenwood sums in our DFT code (97 atoms): 184 s on 16 vCPUs (AMD EPYC)."]}